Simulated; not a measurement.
{"formula": "ZnMnSn2O6", "space_group": "R3", "property": "piezoelectric response", "method": {"name": "r²SCAN+U (U = 1.7 eV on Mn), from the Berry phases and stresses of strained cells, the Born charges and the vibrations at Γ, at 0 K, with those charges from Berry phases, and with the electronic permittivity in HSE06, in its magnetic order and averaged over that order's domains", "program": "dft", "known_error": "In our tests of r²SCAN on three crystals like wurtzite, d₃₃ was 2 to 20% from the measured one, and a soft crystal's coefficients, or those whose electrons' and atoms' parts largely cancel, can be much further off; none of those tests was on a magnet."}, "notes": ["Perturbation theory here doesn't take r²SCAN with spin, so the electronic permittivity, on which k² and g rest in part, is HSE06's. In our tests HSE06's electronic permittivity was 5% below the measured one in MnO, and 7 to 25% below PBEsol+U's in four oxides.", "The coefficients are the independent ones of one structural domain, in Voigt's notation, with x along a and y in the plane of a and b. e is for a held strain, and d for a free crystal. Both change sign in the inverted crystal.", "The values leave out spin–orbit coupling.", "The remaining notes are on the crystal's structure and ground state.", "In our tests on oxides of divalent Mn or Ni, the gap in r²SCAN with a U was mostly too narrow, by up to 1.8 eV.", "r²SCAN+U can choose the wrong magnetic order, or give one to a crystal that really has none."], "caution": "Some of these results are doubtful; see the notes after them.", "values": {"largest_longitudinal_e_C_per_m2": 0.57, "largest_longitudinal_d_pC_per_N": 3.1, "largest_shear_d_pC_per_N": 5.5, "size_of_hydrostatic_d_pC_per_N": 3.1, "largest_longitudinal_g_mV_m_per_N": 26.4, "largest_thickness_coupling_k2_percent": 1.1, "largest_shear_thickness_coupling_k2_percent": 1.0, "largest_clamped_film_e31f_C_per_m2": 0.24, "largest_harvesting_figure_GPa": 0.55, "e_C_per_m2": {"e11": 0.06, "e14": 0.09, "e15": 0.16, "e22": 0.06, "e31": 0.41, "e33": 0.57}, "d_pC_per_N": {"d11": -0.1, "d14": 2.2, "d15": 5.3, "d22": 0.8, "d31": 0.4, "d33": 2.3}, "elastic_constants_GPa": {"C11": 298, "C12": 150, "C13": 97.9, "C33": 209, "C44": 35.2, "C14": 14.8, "C15": 7.3}}, "structure": {"cell": {"a": 5.34, "c": 14.278}, "sites": [["Zn", "3a", 0, 0, 0], ["Mn", "3a", 0, 0, 0.2718], ["Sn", "3a", 0, 0, 0.4848], ["Sn", "3a", 0, 0, 0.786], ["O", "9b", 0.0058, 0.6978, 0.3885], ["O", "9b", 0.0453, 0.3595, 0.5493]], "relaxed_in": "r²SCAN+U (U = 1.7 eV on Mn)", "starting_structure": "a calculated one, made by putting other elements into a structure from the Materials Project or the Crystallography Open Database and relaxing it with the learned potential PET-OMat"}, "ground_state": {"method": "r²SCAN+U", "program": "dft", "energy_above_hull_meV_per_atom": 33, "magnetic_order": "antiferromagnetic"}, "notes_on_the_results": {"notes": ["The longitudinal e is largest in size along c, at +0.57 C/m². Of that, +0.01 comes from the electrons with the atoms held, and +0.56 from the atoms' shifts, to which the vibration at 197 cm⁻¹ (68% Mn, 20% O and 12% Sn, by kinetic energy) gives +0.79.", "A plate's most nearly longitudinal thickness vibration has a coupling k² of up to 1.1%, with the plate's normal along (x, y, z) = (0.00, 0.48, 0.88). Along it, the static permittivity with the cell held is 15.0, and the stiffness against stretching is 194 GPa. A shear thickness vibration's k² is up to 1.0%, with the normal along (x, y, z) = (−0.99, 0.00, 0.10). Its motion is along (x, y, z) = (0.02, −0.32, 0.95), with an e of 0.18 C/m² in size and a stiffness at zero field of 32.0 GPa. The static permittivity along that normal is 11.6.", "In a film that its substrate holds in the plane, the transverse coefficient e₃₁,f, which is the charge on its faces for a stretch in the plane, is up to 0.24 C/m² in size, with the film's normal along (x, y, z) = (−0.13, 0.99, 0.09). With that normal, e₃₁,f is −0.24 C/m² for a stretch along (x, y, z) = (0.89, 0.08, 0.46), against −0.03 for one across that. Of the −0.24, −0.01 comes from the electrons with the atoms held, and −0.23 from the atoms' shifts, to which the vibration at 452 cm⁻¹ (91% O, by kinetic energy) gives −0.36. The harvesting figure e₃₁,f²/ε is up to 0.55 GPa, with the normal along (x, y, z) = (−0.13, 0.99, 0.08), where the film's relative permittivity is 11.7.", "In size, the largest longitudinal d is 3.1 pC/N, along (x, y, z) = (0.00, 0.75, 0.67). The largest voltage coefficient g of a plate with electrodes on its faces, which is d over the free crystal's permittivity, both along its normal, is 26.4 mV m/N, along (x, y, z) = (0.00, 0.82, 0.57). The largest shear coefficient of any cut is 5.5 pC/N in size, with the field along (x, y, z) = (−1.00, 0.00, 0.03), and the shear in a plane that contains the field. The hydrostatic coefficient, which is the polarisation that an equal pressure on all sides gives, is 3.1 pC/N in size. For a field along the polar axis, in whichever sense gives the larger result, the least of the three principal strain coefficients is 0.4 pC/N. That is no further from zero than its error of 0.8 pC/N, so its sign isn't settled.", "For comparison, the crystal was relaxed again and calculated wholly in PBEsol, with a U of 3.9 eV on Mn. Its volume there is 0.2% larger. Its gap on the k-mesh is then 0.92 eV. That gives a largest longitudinal e of 0.55 C/m² and d of 3.3 pC/N. That relaxation, and any run in PBEsol with phonons or Berry phases, count in this record's times, but not in its values."]}, "run_times": {"this_property": ["r²SCAN+U finite-difference Γ-point phonons with their ground state (20 atoms, 96 k-points, spin-polarised): 14 min on 16 vCPUs (AMD EPYC).", "r²SCAN+U single point with Berry-phase polarisation, 74 runs (20 atoms, spin-polarised): from 19 s (180 k-points) to 92 s (245 k-points) on 16 vCPUs, summing to 63 min.", "HSE06 single point (20 atoms, 36 k-points, spin-polarised): 56 s on 16 vCPUs (AMD EPYC).", "HSE06 DFPT permittivity and Born charges with their ground state (20 atoms, 36 k-points, further k-points of its own for the field's response, spin-polarised): 7.6 min on 32 vCPUs (AMD EPYC).", "PBEsol+U single point (20 atoms, 36 k-points, spin-polarised): 18 s on 4 vCPUs (AMD EPYC).", "PBEsol+U single point, 2 runs (20 atoms, spin-polarised): 34 s (168 k-points) and 69 s (192 k-points) on 16 vCPUs (AMD EPYC).", "PBEsol+U relaxation (20 atoms, 80 k-points, spin-polarised, 5 steps): 30 s on 16 vCPUs (AMD EPYC).", "PBEsol+U single point with band energies, 2 runs (20 atoms, 168 k-points, spin-polarised): 33 s (bands at 14 k-points) and 82 s (bands at 275 k-points) on 16 vCPUs (AMD EPYC).", "PBEsol+U DFPT Γ-point phonons, permittivity and Born charges with their ground state (20 atoms, 96 k-points, further k-points of its own for the field's response, spin-polarised): 7.2 min on 16 vCPUs (AMD EPYC).", "PBEsol+U single point with Berry-phase polarisation, 13 runs (20 atoms, 432 k-points, spin-polarised): 53 to 83 s each on 16 vCPUs (AMD EPYC), summing to 16 min.", "Together these used 32 vCPU-hours."]}}